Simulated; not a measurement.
{"formula": "Cu2Cd0.75Mn0.25GeS4", "space_group": "Pmn2_1", "property": "random alloy", "of": {"alloy": "Cu2Cd1-xMnxGeS4", "x": 0.25}, "method": {"name": "r²SCAN on a special quasirandom cell of 128 atoms, at 0 K and without the entropy of mixing; the gap is HSE06's without spin–orbit coupling, from that cell's highest filled level to its lowest empty one", "program": "The DFT code, and icet 4.0 for the arrangement", "known_error": "We have no test on such alloys, and in our tests on seven alloys with a gap and no moments, whose interaction parameters were between 0 and 0.25 eV, those lay 0.03 eV from measured or fitted values on average, usually above."}, "notes": ["In our tests two codes' mixing energies differed by up to 1.3 meV per atom, which here would be 0.06 eV in the interaction parameter.", "Without a U, r²SCAN's gap in a compound with moments on an open d shell can be several times too narrow, or missing.", "r²SCAN can choose the wrong magnetic order for an end member, or give one to a crystal that really has none.", "The cell holds only 4 Mn atoms, so it is a rough stand-in for a random alloy.", "The distances are means over each shared site's 4 nearest atoms."], "structure": {"cell": {"a": 7.665, "b": 6.519, "c": 6.273}, "sites": [["Cu", "4b", 0.2493, 0.1724, 0], [{"Cd": 0.75, "Mn": 0.25}, "2a", 0, 0.3418, 0.4971], ["Ge", "2a", 0, 0.6766, 0.9952], ["S", "2a", 0, 0.3447, 0.8976], ["S", "2a", 0, 0.7003, 0.353], ["S", "4b", 0.2324, 0.8437, 0.8639]], "relaxed_in": "r²SCAN", "starting_structure": "one between the relaxed Cu2CdGeS4 and Cu2MnGeS4, both begun in the structure of Cu2CdGeS4, which is a measured one from the Crystallography Open Database"}, "values": {"band_gap_eV": null, "mixing_energy_meV_per_atom": 1.0, "interaction_parameter_eV_per_shared_site": 0.041, "formation_energy_eV_per_atom": -0.538, "net_spin_moment_μB_per_atom": 0.0, "mean_sizes_of_spin_moments_in_atomic_spheres_μB": {"Mn": 4.18}, "density_g_per_cm3": 4.51, "volume_Å3_per_atom": 19.59, "volume_above_vegards_law_percent": 0.0, "mean_nearest_neighbour_distances_Å": {"Cd–S": 2.54, "Mn–S": 2.44}}, "ground_state": {"method": "r²SCAN", "program": "dft", "energy_above_hull_meV_per_atom": 1}, "notes_on_the_results": {"notes": ["Its gap in HSE06 has no value. The magnetic cell is over our size limit for HSE06, of about 1370 valence electrons.", "The cell's spins were started in the antiferromagnetic order that was found for Cu2MnGeS4. No other start was tried, so a lower state may exist, and a real alloy's spins may be disordered. The mixing energy is taken from each end member's own lowest state, which for Cu2CdGeS4 has no moments.", "The structure is the supercell's average, in Cu2CdGeS4's symmetry, and the atoms lie up to 0.10 Å from its sites. A learned potential took the relaxation's first steps, and DFT finished it.", "The formation energy is relative to fcc Cu, hcp Cd, antiferromagnetic δ-Mn (lower in r²SCAN than its usual form), diamond Ge and orthorhombic S₈.", "The MnS on the hull lies 45 meV per atom below its usual form, which is in space group Fm-3m (COD 9008675)."]}, "run_times": {"this_property": ["r²SCAN single point (16 atoms, 36 k-points, spin-polarised): 7 s on 16 vCPUs (AMD EPYC).", "r²SCAN single point, 2 runs (16 atoms): 37 s (120 k-points) and 46 s (128 k-points) on 4 vCPUs (Intel Xeon 6975P-C).", "r²SCAN relaxation (16 atoms, 72 k-points, 4 steps): 25 s on 4 vCPUs (AMD EPYC 9R45).", "r²SCAN single point with band energies, 2 runs (16 atoms, 72 k-points): 19 s (bands at 4 k-points) and 41 s (bands at 95 k-points) on 4 vCPUs (AMD EPYC 9R45).", "The learned potential PET-OMat, first guess at the structure, which DFT may not use (16 atoms): 7 s on 4 vCPUs (AMD EPYC).", "r²SCAN single point, 7 runs (16 atoms, spin-polarised): from 31 s (36 k-points, light settings) to 51 s (36 k-points) on 4 vCPUs (Intel Xeon), summing to 4.9 min.", "r²SCAN single point, 12 runs (spin-polarised): from 19 s (32 atoms, 24 k-points, light settings) to 10 min (128 atoms, 18 k-points) on 16 vCPUs (Intel Xeon), summing to 16 min.", "r²SCAN relaxation, 4 runs (spin-polarised): from 21 s (16 atoms, 36 k-points, 2 steps) to 18 min (128 atoms, 12 k-points, 4 steps) on 16 vCPUs (Intel Xeon), summing to 19 min.", "r²SCAN single point with band energies, 4 runs (spin-polarised): from 84 s (32 atoms, 80 k-points, bands at 11 k-points) to 25 min (128 atoms, 18 k-points, bands at 52 k-points) on 16 vCPUs (Intel Xeon), summing to 42 min.", "The learned potential PET-OMat, relaxations of the shaken end members, with the choice of their supercell (128 atoms): 36 s on 4 vCPUs (Intel Xeon).", "icet and the learned potential PET-OMat, search for a special quasirandom structure, and its relaxation to start DFT from (128 atoms): 33 s on 4 vCPUs (AMD EPYC).", "Together these used 21 vCPU-hours.", "Its runs, timed or not, include those on its pure end members."]}}